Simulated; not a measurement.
{"formula": "Zr8N7", "space_group": "C2/m", "property": "surface energy and work function", "of": {"face": "(2 0 -1)", "terminations": ["Zr4N3, with Zr4N4 at 2.30 Å beneath it as cut", "Zr4N4, with Zr4N3 at 2.30 Å beneath it as cut"]}, "method": {"name": "r²SCAN on a slab", "program": "dft", "known_error": "In our r²SCAN tests, work functions were 0.2 eV too low on average and up to 0.7 (37 faces of 16 crystals), and five elements' mean surface energies within 21% of measurement; compounds' are untested."}, "notes": ["The surface stress is rough: in our test on one face of a metal, it went from 0.8 to 1.9 N/m with the mesh and the thickness.", "The cut breaks 38.0 Zr–Zr (3.18 to 3.33 Å) and 16.6 Zr–N (2.24 to 2.31 Å) bonds per nm², for the two new faces together.", "The slab's two sides differ, so its energy and stress are their means, and any pair of numbers is in the order of the terminations.", "The slab is bare and stoichiometric. A learned potential (PET-OMat) chose its cut and starting positions, from which r²SCAN relaxed it, with its middle held. A reconstruction may have been missed, and no other thickness was tried."], "structure": {"cell": {"a": 11.255, "b": 6.495, "c": 5.617, "beta": 109.68}, "sites": [["Zr", "4i", 0.1248, 0, 0.749], ["Zr", "4i", 0.3722, 0, 0.2579], ["Zr", "8j", 0.1273, 0.2441, 0.2563], ["N", "2a", 0, 0, 0], ["N", "4e", 0.25, 0.25, 0], ["N", "4h", 0, 0.2486, 0.5], ["N", "4i", 0.249, 0, 0.4987]], "relaxed_in": "r²SCAN", "starting_structure": "a calculated one from the Open Quantum Materials Database", "slab": {"atoms": 45, "thickness_A": 13.8, "surface_cell": {"a": 6.49, "b": 7.24, "gamma": 116.6}}}, "values": {"mean_surface_energy_J_per_m2": 1.61, "work_function_eV": [2.69, 2.24], "mean_tensile_surface_stress_averaged_over_directions_N_per_m": 3.9, "outer_atoms_move_out_from_slab_middle_A": [{"N": 0.05, "Zr": -0.1}, {"Zr": -0.09, "N": 0.07}]}, "ground_state": {"method": "r²SCAN", "program": "dft", "energy_above_hull_meV_per_atom": 1, "magnetic_order": "none"}, "run_times": {"this_property": ["The learned potential PET-OMat, first guess at the structure, which DFT may not use (15 atoms): 12 s on 4 vCPUs (AMD EPYC).", "The learned potential PET-OMat, screening and relaxations of candidate slabs, 3 runs (at most 112 atoms): from 37 s (1 face) to 2.4 min (16 faces) on 16 vCPUs (Intel Xeon), summing to 3.9 min.", "r²SCAN relaxation in a fixed cell (45 atoms, 36 k-points, cell with vacuum, 6 steps): 5 s on one H100 GPU.", "r²SCAN relaxation in a fixed cell, 4 runs (cell with vacuum): from 43 s (30 atoms, 42 k-points, 5 steps) to 91 s (60 atoms, 21 k-points, 6 steps) on 16 vCPUs (AMD EPYC), summing to 4.8 min.", "r²SCAN single point (45 atoms, 81 k-points, cell with vacuum): 5.6 min on 4 vCPUs (Intel Xeon Platinum 8488C).", "r²SCAN single point, 8 runs: from 39 s (15 atoms, 1,080 k-points) to 1.7 min (30 atoms, 600 k-points) on 16 vCPUs (AMD EPYC), summing to 9.5 min.", "r²SCAN single point (15 atoms, 1,215 k-points): 4 s on one H100 GPU.", "Together these used 5.2 vCPU-hours and 9 s of an H100.", "These runs were for 5 cuts of its faces together."]}}